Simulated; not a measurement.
{"series": "a molecule that passivates one dangling bond and frees an H atom (at H107, a dangling bond on Ge, backed by two Si and one Ge) in a stack of SiO₂ on relaxed Si₀.₅Ge₀.₅(001), by the molecule", "what_changes": "the molecule", "about": "These values are gathered from the members' own records, and the series may have further members that aren't given here. A pair of members is compared in the methods that have both. The methods disagree on it if two put it in opposite orders, each by more than any stated margin, and it's otherwise too close to tell if one is within that margin. Signs are counted likewise. A percentage is null where the mean size is within the margin. Agreement between methods doesn't show that they're right.", "quantities": [{"quantity": "the barrier from the start, in eV", "methods_and_checks": ["Plane-wave PAW DFT, with waves that fade out about a cutoff of 510 eV and end at 561, the one k-point (¼, ¼, ¼) and 0.01 eV of Gaussian smearing. A learned potential proposed each route, and r²SCAN and HSE06 each relaxed its ends and its elastic band, unless a member's note says otherwise. The other hybrids are single points on HSE06's path, and the other functionals on r²SCAN's. Each member has its own lowest route, so the partner atoms can differ, as well as what the series changes. A route has a start and an end. Each is this route's own local minimum, with the reactants or the products side by side, and their lowest form can lie well under it. A site alone was relaxed once from the clean stack's structure, with no search for lower forms. Against 10 measured activation energies of H₂'s reaction with dangling bonds and of the H's loss, with zero-point terms, HSE06 was 0.35 eV off on average (16% of their size). That missed our marks, but beat predicting no change between like cases. The others' mean misses were: HISS 0.36 eV (17%), r²SCAN 0.39 eV (18%). At the Si and Ge of a channel, its barriers counted from H₂ in the gas were on average 0.33 eV too low (21%), and its energies to free an H atom 0.48 eV too high (18%). Some of the measured barriers count from H₂ dissolved in the oxide, which could move that first error by 0.1 eV (6%) either way. Those are all in Si, SiGe, SiC or SiO₂, and no other material's, passivant's or step's energy was checked."], "members": [{"member": "HF", "note": "In HSE06 and r²SCAN the H that is given off ends bonded to Si92, and not as a free atom.", "HSE06": 1.8, "HISS": 1.99, "LC-ωPBE": 1.93, "r²SCAN": 1.71, "r²SCAN+rVV10": 1.71, "RPBE": 1.53}, {"member": "H₂", "note": "In HSE06 and r²SCAN the H that is given off ends bonded to Si92, and not as a free atom. In HSE06 the program warned that an end may lie above its minimum, which would make the barrier from it too low.", "HSE06": 1.36, "HISS": 1.36, "LC-ωPBE": 1.26, "r²SCAN": 1.32, "r²SCAN+rVV10": 1.31, "RPBE": 1.45}, {"member": "H₂O", "note": "In HSE06 and r²SCAN the H that is given off ends bonded to Si92, and not as a free atom. In r²SCAN the path passes a well of at least 0.27 eV, so it is more than one step, and only one of its tops was climbed.", "HSE06": 1.64, "HISS": 1.8, "LC-ωPBE": 1.73, "r²SCAN": 1.57, "r²SCAN+rVV10": 1.57, "RPBE": 1.46}], "agreement": {"margin": 0.05, "all methods": {"on_each_member's_sign": {"agree": 3, "disagree": 0}, "on_each_pair's_order": {"agree": 2, "disagree": 0, "too_close_to_tell": 1}}, "HISS against HSE06": {"on_each_member's_sign": {"agree": 3, "disagree": 0}, "on_each_pair's_order": {"agree": 3, "disagree": 0}, "mean_difference": 0.117, "mean_absolute_difference_as_percent_of_the_mean_size": 7.3, "mean_absolute_difference_in_changes_between_members_as_percent_of_their_mean_size": 43.2}, "LC-ωPBE against HSE06": {"on_each_member's_sign": {"agree": 3, "disagree": 0}, "on_each_pair's_order": {"agree": 3, "disagree": 0}, "mean_difference": 0.04, "mean_absolute_difference_as_percent_of_the_mean_size": 6.7, "mean_absolute_difference_in_changes_between_members_as_percent_of_their_mean_size": 52.3}, "r²SCAN against HSE06": {"on_each_member's_sign": {"agree": 3, "disagree": 0}, "on_each_pair's_order": {"agree": 3, "disagree": 0}, "mean_difference": -0.0667, "mean_absolute_difference_as_percent_of_the_mean_size": 4.2, "mean_absolute_difference_in_changes_between_members_as_percent_of_their_mean_size": 11.4}, "r²SCAN+rVV10 against HSE06": {"on_each_member's_sign": {"agree": 3, "disagree": 0}, "on_each_pair's_order": {"agree": 3, "disagree": 0}, "mean_difference": -0.07, "mean_absolute_difference_as_percent_of_the_mean_size": 4.4, "mean_absolute_difference_in_changes_between_members_as_percent_of_their_mean_size": 9.1}, "RPBE against HSE06": {"on_each_member's_sign": {"agree": 3, "disagree": 0}, "on_each_pair's_order": {"agree": 2, "disagree": 0, "too_close_to_tell": 1}, "mean_difference": -0.12, "mean_absolute_difference_as_percent_of_the_mean_size": 11.2, "mean_absolute_difference_in_changes_between_members_as_percent_of_their_mean_size": 81.8}}}, {"quantity": "the reverse barrier, in eV", "methods_and_checks": ["Plane-wave PAW DFT, with waves that fade out about a cutoff of 510 eV and end at 561, the one k-point (¼, ¼, ¼) and 0.01 eV of Gaussian smearing. A learned potential proposed each route, and r²SCAN and HSE06 each relaxed its ends and its elastic band, unless a member's note says otherwise. The other hybrids are single points on HSE06's path, and the other functionals on r²SCAN's. Each member has its own lowest route, so the partner atoms can differ, as well as what the series changes. A route has a start and an end. Each is this route's own local minimum, with the reactants or the products side by side, and their lowest form can lie well under it. A site alone was relaxed once from the clean stack's structure, with no search for lower forms. Against 10 measured activation energies of H₂'s reaction with dangling bonds and of the H's loss, with zero-point terms, HSE06 was 0.35 eV off on average (16% of their size). That missed our marks, but beat predicting no change between like cases. The others' mean misses were: HISS 0.36 eV (17%), r²SCAN 0.39 eV (18%). At the Si and Ge of a channel, its barriers counted from H₂ in the gas were on average 0.33 eV too low (21%), and its energies to free an H atom 0.48 eV too high (18%). Some of the measured barriers count from H₂ dissolved in the oxide, which could move that first error by 0.1 eV (6%) either way. Those are all in Si, SiGe, SiC or SiO₂, and no other material's, passivant's or step's energy was checked."], "members": [{"member": "HF", "note": "In HSE06 and r²SCAN the H that is given off ends bonded to Si92, and not as a free atom.", "HSE06": 1.15, "HISS": 1.36, "LC-ωPBE": 1.39, "r²SCAN": 1.2, "r²SCAN+rVV10": 1.2, "RPBE": 0.93}, {"member": "H₂", "note": "In HSE06 and r²SCAN the H that is given off ends bonded to Si92, and not as a free atom. In HSE06 the program warned that an end may lie above its minimum, which would make the barrier from it too low.", "HSE06": 0.95, "HISS": 0.96, "LC-ωPBE": 0.93, "r²SCAN": 0.93, "r²SCAN+rVV10": 0.91, "RPBE": 0.98}, {"member": "H₂O", "note": "In HSE06 and r²SCAN the H that is given off ends bonded to Si92, and not as a free atom. In r²SCAN the path passes a well of at least 0.27 eV, so it is more than one step, and only one of its tops was climbed.", "HSE06": 0.82, "HISS": 1.0, "LC-ωPBE": 1.02, "r²SCAN": 0.84, "r²SCAN+rVV10": 0.84, "RPBE": 0.65}], "agreement": {"margin": 0.05, "all methods": {"on_each_member's_sign": {"agree": 3, "disagree": 0}, "on_each_pair's_order": {"agree": 1, "disagree": 1, "too_close_to_tell": 1}}, "HISS against HSE06": {"on_each_member's_sign": {"agree": 3, "disagree": 0}, "on_each_pair's_order": {"agree": 2, "disagree": 0, "too_close_to_tell": 1}, "mean_difference": 0.133, "mean_absolute_difference_as_percent_of_the_mean_size": 13.7, "mean_absolute_difference_in_changes_between_members_as_percent_of_their_mean_size": 60.6}, "LC-ωPBE against HSE06": {"on_each_member's_sign": {"agree": 3, "disagree": 0}, "on_each_pair's_order": {"agree": 2, "disagree": 1}, "mean_difference": 0.14, "mean_absolute_difference_as_percent_of_the_mean_size": 15.8, "mean_absolute_difference_in_changes_between_members_as_percent_of_their_mean_size": 78.8}, "r²SCAN against HSE06": {"on_each_member's_sign": {"agree": 3, "disagree": 0}, "on_each_pair's_order": {"agree": 3, "disagree": 0}, "mean_difference": 0.0167, "mean_absolute_difference_as_percent_of_the_mean_size": 3.1, "mean_absolute_difference_in_changes_between_members_as_percent_of_their_mean_size": 21.2}, "r²SCAN+rVV10 against HSE06": {"on_each_member's_sign": {"agree": 3, "disagree": 0}, "on_each_pair's_order": {"agree": 3, "disagree": 0}, "mean_difference": 0.01, "mean_absolute_difference_as_percent_of_the_mean_size": 3.8, "mean_absolute_difference_in_changes_between_members_as_percent_of_their_mean_size": 27.3}, "RPBE against HSE06": {"on_each_member's_sign": {"agree": 3, "disagree": 0}, "on_each_pair's_order": {"agree": 2, "disagree": 0, "too_close_to_tell": 1}, "mean_difference": -0.12, "mean_absolute_difference_as_percent_of_the_mean_size": 14.4, "mean_absolute_difference_in_changes_between_members_as_percent_of_their_mean_size": 75.8}}}, {"quantity": "the reaction energy, in eV", "methods_and_checks": ["Plane-wave PAW DFT, with waves that fade out about a cutoff of 510 eV and end at 561, the one k-point (¼, ¼, ¼) and 0.01 eV of Gaussian smearing. A learned potential proposed each route, and r²SCAN and HSE06 each relaxed its ends and its elastic band, unless a member's note says otherwise. The other hybrids are single points on HSE06's path, and the other functionals on r²SCAN's. Each member has its own lowest route, so the partner atoms can differ, as well as what the series changes. A route has a start and an end. Each is this route's own local minimum, with the reactants or the products side by side, and their lowest form can lie well under it. A site alone was relaxed once from the clean stack's structure, with no search for lower forms. Against 10 measured activation energies of H₂'s reaction with dangling bonds and of the H's loss, with zero-point terms, HSE06 was 0.35 eV off on average (16% of their size). That missed our marks, but beat predicting no change between like cases. The others' mean misses were: HISS 0.36 eV (17%), r²SCAN 0.39 eV (18%). At the Si and Ge of a channel, its barriers counted from H₂ in the gas were on average 0.33 eV too low (21%), and its energies to free an H atom 0.48 eV too high (18%). Some of the measured barriers count from H₂ dissolved in the oxide, which could move that first error by 0.1 eV (6%) either way. Those are all in Si, SiGe, SiC or SiO₂, and no other material's, passivant's or step's energy was checked."], "members": [{"member": "HF", "note": "In HSE06 and r²SCAN the H that is given off ends bonded to Si92, and not as a free atom.", "HSE06": 0.65, "HISS": 0.63, "LC-ωPBE": 0.54, "r²SCAN": 0.51, "r²SCAN+rVV10": 0.51, "RPBE": 0.61}, {"member": "H₂", "note": "In HSE06 and r²SCAN the H that is given off ends bonded to Si92, and not as a free atom. In HSE06 the program warned that an end may lie above its minimum, which would make the barrier from it too low.", "HSE06": 0.42, "HISS": 0.4, "LC-ωPBE": 0.33, "r²SCAN": 0.39, "r²SCAN+rVV10": 0.4, "RPBE": 0.47}, {"member": "H₂O", "note": "In HSE06 and r²SCAN the H that is given off ends bonded to Si92, and not as a free atom. In r²SCAN the path passes a well of at least 0.27 eV, so it is more than one step, and only one of its tops was climbed.", "HSE06": 0.82, "HISS": 0.8, "LC-ωPBE": 0.71, "r²SCAN": 0.72, "r²SCAN+rVV10": 0.73, "RPBE": 0.8}], "agreement": {"margin": 0.05, "all methods": {"on_each_member's_sign": {"agree": 3, "disagree": 0}, "on_each_pair's_order": {"agree": 3, "disagree": 0}}, "HISS against HSE06": {"on_each_member's_sign": {"agree": 3, "disagree": 0}, "on_each_pair's_order": {"agree": 3, "disagree": 0}, "mean_difference": -0.02, "mean_absolute_difference_as_percent_of_the_mean_size": 3.2, "mean_absolute_difference_in_changes_between_members_as_percent_of_their_mean_size": 0.0}, "LC-ωPBE against HSE06": {"on_each_member's_sign": {"agree": 3, "disagree": 0}, "on_each_pair's_order": {"agree": 3, "disagree": 0}, "mean_difference": -0.103, "mean_absolute_difference_as_percent_of_the_mean_size": 16.4, "mean_absolute_difference_in_changes_between_members_as_percent_of_their_mean_size": 5.0}, "r²SCAN against HSE06": {"on_each_member's_sign": {"agree": 3, "disagree": 0}, "on_each_pair's_order": {"agree": 3, "disagree": 0}, "mean_difference": -0.09, "mean_absolute_difference_as_percent_of_the_mean_size": 14.3, "mean_absolute_difference_in_changes_between_members_as_percent_of_their_mean_size": 27.5}, "r²SCAN+rVV10 against HSE06": {"on_each_member's_sign": {"agree": 3, "disagree": 0}, "on_each_pair's_order": {"agree": 3, "disagree": 0}, "mean_difference": -0.0833, "mean_absolute_difference_as_percent_of_the_mean_size": 13.2, "mean_absolute_difference_in_changes_between_members_as_percent_of_their_mean_size": 30.0}, "RPBE against HSE06": {"on_each_member's_sign": {"agree": 3, "disagree": 0}, "on_each_pair's_order": {"agree": 3, "disagree": 0}, "mean_difference": -0.00333, "mean_absolute_difference_as_percent_of_the_mean_size": 5.8, "mean_absolute_difference_in_changes_between_members_as_percent_of_their_mean_size": 22.5}}}, {"quantity": "the top's height over the separated reactants, with the site neutral, any molecule in the gas and any carrier at the band edge of Si₀.₅Ge₀.₅, in eV", "methods_and_checks": ["Plane-wave PAW DFT, with waves that fade out about a cutoff of 510 eV and end at 561, the one k-point (¼, ¼, ¼) and 0.01 eV of Gaussian smearing. A learned potential proposed each route, and r²SCAN and HSE06 each relaxed its ends and its elastic band, unless a member's note says otherwise. The other hybrids are single points on HSE06's path, and the other functionals on r²SCAN's. Each member has its own lowest route, so the partner atoms can differ, as well as what the series changes. A route has a start and an end. Each is this route's own local minimum, with the reactants or the products side by side, and their lowest form can lie well under it. A site alone was relaxed once from the clean stack's structure, with no search for lower forms. Against 10 measured activation energies of H₂'s reaction with dangling bonds and of the H's loss, with zero-point terms, HSE06 was 0.35 eV off on average (16% of their size). That missed our marks, but beat predicting no change between like cases. The others' mean misses were: HISS 0.36 eV (17%), r²SCAN 0.39 eV (18%). At the Si and Ge of a channel, its barriers counted from H₂ in the gas were on average 0.33 eV too low (21%), and its energies to free an H atom 0.48 eV too high (18%). Some of the measured barriers count from H₂ dissolved in the oxide, which could move that first error by 0.1 eV (6%) either way. Those are all in Si, SiGe, SiC or SiO₂, and no other material's, passivant's or step's energy was checked."], "members": [{"member": "HF", "note": "In HSE06 and r²SCAN the H that is given off ends bonded to Si92, and not as a free atom.", "HSE06": 1.74, "HISS": 1.88, "LC-ωPBE": 1.88, "r²SCAN": 1.46, "r²SCAN+rVV10": 1.31, "RPBE": 1.86}, {"member": "H₂", "note": "In HSE06 and r²SCAN the H that is given off ends bonded to Si92, and not as a free atom. In HSE06 the program warned that an end may lie above its minimum, which would make the barrier from it too low.", "HSE06": 1.62, "HISS": 1.55, "LC-ωPBE": 1.51, "r²SCAN": 1.51, "r²SCAN+rVV10": 1.4, "RPBE": 1.99}, {"member": "H₂O", "note": "In HSE06 and r²SCAN the H that is given off ends bonded to Si92, and not as a free atom. In r²SCAN the path passes a well of at least 0.27 eV, so it is more than one step, and only one of its tops was climbed.", "HSE06": 1.83, "HISS": 1.92, "LC-ωPBE": 1.93, "r²SCAN": 1.54, "r²SCAN+rVV10": 1.33, "RPBE": 2.18}], "agreement": {"margin": 0.05, "all methods": {"on_each_member's_sign": {"agree": 3, "disagree": 0}, "on_each_pair's_order": {"agree": 0, "disagree": 2, "too_close_to_tell": 1}}, "HISS against HSE06": {"on_each_member's_sign": {"agree": 3, "disagree": 0}, "on_each_pair's_order": {"agree": 2, "disagree": 0, "too_close_to_tell": 1}, "mean_difference": 0.0533, "mean_absolute_difference_as_percent_of_the_mean_size": 5.8, "mean_absolute_difference_in_changes_between_members_as_percent_of_their_mean_size": 100.0}, "LC-ωPBE against HSE06": {"on_each_member's_sign": {"agree": 3, "disagree": 0}, "on_each_pair's_order": {"agree": 2, "disagree": 0, "too_close_to_tell": 1}, "mean_difference": 0.0433, "mean_absolute_difference_as_percent_of_the_mean_size": 6.7, "mean_absolute_difference_in_changes_between_members_as_percent_of_their_mean_size": 119.0}, "r²SCAN against HSE06": {"on_each_member's_sign": {"agree": 3, "disagree": 0}, "on_each_pair's_order": {"agree": 1, "disagree": 0, "too_close_to_tell": 2}, "mean_difference": -0.227, "mean_absolute_difference_as_percent_of_the_mean_size": 13.1, "mean_absolute_difference_in_changes_between_members_as_percent_of_their_mean_size": 85.7}, "r²SCAN+rVV10 against HSE06": {"on_each_member's_sign": {"agree": 3, "disagree": 0}, "on_each_pair's_order": {"agree": 0, "disagree": 2, "too_close_to_tell": 1}, "mean_difference": -0.383, "mean_absolute_difference_as_percent_of_the_mean_size": 22.2, "mean_absolute_difference_in_changes_between_members_as_percent_of_their_mean_size": 133.3}, "RPBE against HSE06": {"on_each_member's_sign": {"agree": 3, "disagree": 0}, "on_each_pair's_order": {"agree": 2, "disagree": 1}, "mean_difference": 0.28, "mean_absolute_difference_as_percent_of_the_mean_size": 16.2, "mean_absolute_difference_in_changes_between_members_as_percent_of_their_mean_size": 119.0}}}, {"quantity": "the reaction energy between the separated reactants and products, in eV", "methods_and_checks": ["Plane-wave PAW DFT, with waves that fade out about a cutoff of 510 eV and end at 561, the one k-point (¼, ¼, ¼) and 0.01 eV of Gaussian smearing. A learned potential proposed each route, and r²SCAN and HSE06 each relaxed its ends and its elastic band, unless a member's note says otherwise. The other hybrids are single points on HSE06's path, and the other functionals on r²SCAN's. Each member has its own lowest route, so the partner atoms can differ, as well as what the series changes. A route has a start and an end. Each is this route's own local minimum, with the reactants or the products side by side, and their lowest form can lie well under it. A site alone was relaxed once from the clean stack's structure, with no search for lower forms. Against 10 measured activation energies of H₂'s reaction with dangling bonds and of the H's loss, with zero-point terms, HSE06 was 0.35 eV off on average (16% of their size). That missed our marks, but beat predicting no change between like cases. The others' mean misses were: HISS 0.36 eV (17%), r²SCAN 0.39 eV (18%). At the Si and Ge of a channel, its barriers counted from H₂ in the gas were on average 0.33 eV too low (21%), and its energies to free an H atom 0.48 eV too high (18%). Some of the measured barriers count from H₂ dissolved in the oxide, which could move that first error by 0.1 eV (6%) either way. Those are all in Si, SiGe, SiC or SiO₂, and no other material's, passivant's or step's energy was checked."], "members": [{"member": "HF", "note": "In HSE06 and r²SCAN the H that is given off ends bonded to Si92, and not as a free atom.", "HSE06": 1.43, "HISS": 1.33, "LC-ωPBE": 1.23, "r²SCAN": 1.29, "r²SCAN+rVV10": 1.2, "RPBE": 1.72}, {"member": "H₂", "note": "In HSE06 and r²SCAN the H that is given off ends bonded to Si92, and not as a free atom. In HSE06 the program warned that an end may lie above its minimum, which would make the barrier from it too low.", "HSE06": 1.49, "HISS": 1.38, "LC-ωPBE": 1.29, "r²SCAN": 1.58, "r²SCAN+rVV10": 1.54, "RPBE": 1.79}], "agreement": {"margin": 0.05, "all methods": {"on_each_member's_sign": {"agree": 2, "disagree": 0}, "on_each_pair's_order": {"agree": 0, "disagree": 0, "too_close_to_tell": 1}}, "HISS against HSE06": {"on_each_member's_sign": {"agree": 2, "disagree": 0}, "on_each_pair's_order": {"agree": 0, "disagree": 0, "too_close_to_tell": 1}, "mean_difference": -0.105, "mean_absolute_difference_as_percent_of_the_mean_size": 7.2, "mean_absolute_difference_in_changes_between_members_as_percent_of_their_mean_size": 16.7}, "LC-ωPBE against HSE06": {"on_each_member's_sign": {"agree": 2, "disagree": 0}, "on_each_pair's_order": {"agree": 1, "disagree": 0}, "mean_difference": -0.2, "mean_absolute_difference_as_percent_of_the_mean_size": 13.7, "mean_absolute_difference_in_changes_between_members_as_percent_of_their_mean_size": 0.0}, "r²SCAN against HSE06": {"on_each_member's_sign": {"agree": 2, "disagree": 0}, "on_each_pair's_order": {"agree": 1, "disagree": 0}, "mean_difference": -0.025, "mean_absolute_difference_as_percent_of_the_mean_size": 7.9, "mean_absolute_difference_in_changes_between_members_as_percent_of_their_mean_size": 383.3}, "r²SCAN+rVV10 against HSE06": {"on_each_member's_sign": {"agree": 2, "disagree": 0}, "on_each_pair's_order": {"agree": 1, "disagree": 0}, "mean_difference": -0.09, "mean_absolute_difference_as_percent_of_the_mean_size": 9.6, "mean_absolute_difference_in_changes_between_members_as_percent_of_their_mean_size": 466.7}, "RPBE against HSE06": {"on_each_member's_sign": {"agree": 2, "disagree": 0}, "on_each_pair's_order": {"agree": 1, "disagree": 0}, "mean_difference": 0.295, "mean_absolute_difference_as_percent_of_the_mean_size": 20.2, "mean_absolute_difference_in_changes_between_members_as_percent_of_their_mean_size": 16.7}}}]}